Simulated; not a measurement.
{"formula": "BiAl2BO6", "space_group": "C2/c", "property": "Bader charges", "method": {"name": "r²SCAN, with Bader's analysis of the density", "program": "our DFT code", "known_error": "In our tests on over 100 crystals, our DFT code's and VASP's mean charges of an element differed by 0.01 e in the median, and by about 0.3 e at most, in perchlorates, where our DFT code's match a calculation with all the electrons."}, "notes": ["A Bader charge is not an oxidation state: in a salt it's usually smaller, and in an alloy it also counts how the atoms share the space.", "Our own script averages the atoms' charges, and gives any maximum of the density on a bond between two like atoms of a non-metal or metalloid to those atoms.", "The values leave out spin–orbit coupling.", "The remaining notes are on the crystal's structure and ground state.", "With spin–orbit coupling a gap in r²SCAN is usually too narrow, so it needn't be nearer the real one than the gap without."], "structure": {"cell": {"a": 10.354, "b": 8.589, "c": 5.941, "beta": 119.38}, "sites": [["Bi", "4e", 0, 0.1912, 0.25], ["Al", "8f", 0.2045, 0.432, 0.147], ["B", "4e", 0, 0.8141, 0.25], ["O", "8f", 0.0886, 0.2771, 0.9822], ["O", "8f", 0.1019, 0.0899, 0.7], ["O", "8f", 0.1706, 0.4212, 0.4162]], "relaxed_in": "r²SCAN", "starting_structure": "a calculated one from the Alexandria database"}, "values": {"mean_charges_e": {"Bi": 2.07, "Al": 2.57, "B": 2.45, "O": -1.61}, "mean_basin_volumes_Å3": {"Bi": 16.8, "Al": 3.7, "B": 1.1, "O": 15.0}}, "ground_state": {"method": "r²SCAN", "program": "our DFT code", "energy_above_hull_meV_per_atom": 96, "magnetic_order": "none"}, "notes_on_the_results": {"notes": ["The remaining notes are on the crystal's structure and ground state.", "Without spin–orbit coupling, a wide gap in r²SCAN of an oxide of Bi is typically within about 10% of the measured edge of absorption."]}, "run_times": {"this_property": ["Our DFT code, r²SCAN single point with Bader charges (20 atoms, 180 k-points): 17 s on 16 vCPUs (AMD EPYC)."]}}